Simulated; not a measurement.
{"material": "amorphous Ge₀.₅Ti₀.₅O₁.₄₅N₀.₃₆ on Si", "family": "amorphous insulators on silicon, germanium and other cubic channels", "design": {"channel": "Si", "host": "Ti", "guest": "Ge", "share": 0.5, "nitrogen": 0.2}, "what": "one periodic stack of amorphous Ge₀.₅Ti₀.₅O₁.₄₅N₀.₃₆ and Si(001), with two interfaces", "formula": "Ti22Ge22N18O77Si88", "method": "A stack is periodic, with two abrupt interfaces on Si(001), and has no native oxide, interlayer, hydrogen or fixed charge. The insulator has just enough extra anions to take the electrons of the faces' cut bonds. The insulator was melted and quenched between the faces by the learned potential PET-MAD, with every mass set to 25 u, under restraints that keep the channel whole, its back bonds free of anions, the anions apart and the film unpolarised. Then r²SCAN relaxed it for up to about eight steps at one k-point, with the channel's inner planes held, and lined up the two sides by the potentials at their atoms. The insulator's edges are medians over 6 cells of the glass alone, which PET-MAD quenched and r²SCAN relaxed. They are from PBE0 with 1/ε∞ of exact exchange, in one snapshot of PET-MAD's zero-point and 300 K vibrations. The channel's edges are HSE06's at r²SCAN's lattice, with the valence edge raised as spin–orbit coupling raises r²SCAN's. The code is our DFT code, but for the channel's lattice and spin–orbit shift and the glass's ε∞, which are VASP's.", "check_against_measurements": {"summary": "This method failed its check, against internal photoemission from one group on 12 channels and photoemission from seven groups on silicon. Between channels, a change in the insulator's conduction edge over the channel's valence edge was 0.68 eV off (root mean square), where 0.5 was allowed and predicting no change gives 0.70. A change of insulator was 0.69 eV off for electrons, against 0.64, and 0.87 for holes, against 0.92. Without silica, both were about twice as far off as predicting no change. Against internal photoemission, the conduction edges of insulators other than silica lay 0.5 eV too low on silicon, on average, and 0.5 eV too high on germanium. Barriers for holes were 0.7 eV too high on average, and Al₂O₃'s and HfO₂'s on silicon 0.9 to 2.3 eV too high. Nine of the alloy channels weren't compared, SiGe among them. The channel's gap, which the barrier for electrons subtracts, is unchecked, as are the density, the permittivity and the bonds.", "properties": {}}, "caveats": ["The potential feels no long-range field, and it sets where the ions near the interface end up, and so the interface's dipole. Melting eight pairs again in r²SCAN moved their mean barriers by up to 0.7 eV, and the standard errors leave that out.", "A stack has a gap if r²SCAN gives it over 0.3 eV at its one k-point. The others are averaged in, and the mean is unsound if they are the majority.", "By our own rule, a cell is partly crystallised if its cations' strongest Bragg peak is over half a perfect crystal's. Glassy ones have 0.15 to 0.4 of it, and some lie between.", "The hybrid's gaps of these glasses can miss those of real films by about 2 eV either way. Silica's is 9.9 eV against a measured 8.9 (Afanas'ev and Stesmans, 2000)."], "against_photoemission": "This very pair wasn't compared. In the check's TiO₂ on Si, the barrier for holes is 1.13 eV above one group's measured value. Nitrogen moves the valence edge, and this design may miss by another amount.", "this_stack": {"electron_barrier_ev": null, "hole_barrier_ev": null, "r2scan_gap_at_one_k_point_ev": 0.073}, "mean_of_all_stacks": {"electron_barrier_ev": null, "hole_barrier_ev": null, "percent_with_a_gap": 30.0}, "partly_crystallised": false, "strongest_bragg_peak_of_the_cations": 0.22, "mean_atom_of_the_channel_faces": {"bonds_to_insulator_anions": 2.062, "bonds_to_insulator_cations": 0.0, "bonds_along_the_face": 0.0, "share_with_under_four_bonds": 0.0}, "largest_force_left_ev_angstrom": 0.787, "quench_ps": 14.7, "structure_from_learned_potential": {"lattice_angstrom": [[10.88, 0.0, 0.0], [0.0, 10.88, 0.0], [0.0, 0.0, 32.592]], "sites_fractional": [["Si", 0.9722, 0.999, 0.4193], ["Si", 0.2544, 0.2899, 0.4203], ["Si", 0.9875, 0.536, 0.4204], ["Si", 0.2132, 0.7264, 0.4203], ["Si", 0.5156, 0.0334, 0.412], ["Si", 0.7275, 0.2313, 0.4186], ["Si", 0.475, 0.4824, 0.4161], ["Si", 0.7687, 0.7877, 0.4179], ["Si", 0.1082, 0.3895, 0.3783], ["Si", 0.3638, 0.1414, 0.3763], ["Si", 0.1204, 0.8829, 0.3792], ["Si", 0.3649, 0.6279, 0.377], ["Si", 0.6223, 0.3765, 0.3762], ["Si", 0.8691, 0.1313, 0.3744], ["Si", 0.6223, 0.883, 0.3745], ["Si", 0.8676, 0.6419, 0.3738], ["Si", 0.0002, 0.2536, 0.3348], ["Si", 0.2491, 0.002, 0.3358], ["Si", 0.0027, 0.7571, 0.3338], ["Si", 0.245, 0.5, 0.3346], ["Si", 0.4994, 0.2524, 0.3335], ["Si", 0.7508, 0.0014, 0.3327], ["Si", 0.4973, 0.7497, 0.3354], ["Si", 0.7492, 0.5024, 0.335], ["Si", 0.125, 0.125, 0.2921], ["Si", 0.375, 0.375, 0.2921], ["Si", 0.125, 0.625, 0.2921], ["Si", 0.375, 0.875, 0.2921], ["Si", 0.625, 0.125, 0.2921], ["Si", 0.875, 0.375, 0.2921], ["Si", 0.625, 0.625, 0.2921], ["Si", 0.875, 0.875, 0.2921], ["Si", 0.0, 0.0, 0.2504], ["Si", 0.25, 0.25, 0.2504], ["Si", 0.0, 0.5, 0.2504], ["Si", 0.25, 0.75, 0.2504], ["Si", 0.5, 0.0, 0.2504], ["Si", 0.75, 0.25, 0.2504], ["Si", 0.5, 0.5, 0.2504], ["Si", 0.75, 0.75, 0.2504], ["Si", 0.125, 0.375, 0.2086], ["Si", 0.375, 0.125, 0.2086], ["Si", 0.125, 0.875, 0.2086], ["Si", 0.375, 0.625, 0.2086], ["Si", 0.625, 0.375, 0.2086], ["Si", 0.875, 0.125, 0.2086], ["Si", 0.625, 0.875, 0.2086], ["Si", 0.875, 0.625, 0.2086], ["Si", 0.0, 0.25, 0.1669], ["Si", 0.25, 0.0, 0.1669], ["Si", 0.0, 0.75, 0.1669], ["Si", 0.25, 0.5, 0.1669], ["Si", 0.5, 0.25, 0.1669], ["Si", 0.75, 0.0, 0.1669], ["Si", 0.5, 0.75, 0.1669], ["Si", 0.75, 0.5, 0.1669], ["Si", 0.125, 0.125, 0.1252], ["Si", 0.375, 0.375, 0.1252], ["Si", 0.125, 0.625, 0.1252], ["Si", 0.375, 0.875, 0.1252], ["Si", 0.625, 0.125, 0.1252], ["Si", 0.875, 0.375, 0.1252], ["Si", 0.625, 0.625, 0.1252], ["Si", 0.875, 0.875, 0.1252], ["Si", 0.005, 0.9988, 0.0829], ["Si", 0.2479, 0.2501, 0.0801], ["Si", 0.0035, 0.4994, 0.0805], ["Si", 0.2522, 0.7478, 0.0822], ["Si", 0.4956, 0.0066, 0.084], ["Si", 0.7526, 0.2442, 0.0838], ["Si", 0.5023, 0.5002, 0.0837], ["Si", 0.7558, 0.7412, 0.0853], ["Si", 0.1337, 0.3831, 0.035], ["Si", 0.3638, 0.1134, 0.0376], ["Si", 0.1311, 0.8757, 0.0408], ["Si", 0.3865, 0.6288, 0.0403], ["Si", 0.6224, 0.3658, 0.0443], ["Si", 0.8831, 0.1278, 0.0411], ["Si", 0.6346, 0.8794, 0.0507], ["Si", 0.8659, 0.6148, 0.039], ["Si", 0.9793, 0.2738, 0.9966], ["Si", 0.2998, 0.9646, 0.9781], ["Si", 0.9796, 0.7634, 0.0021], ["Si", 0.293, 0.4926, 0.9918], ["Si", 0.482, 0.2603, 0.0002], ["Si", 0.7767, 0.9694, 0.0062], ["Si", 0.5116, 0.7771, 0.0051], ["Si", 0.7586, 0.4583, 0.9967], ["O", 0.0789, 0.5517, 0.5536], ["Ti", 0.2393, 0.8573, 0.8362], ["O", 0.1739, 0.7495, 0.72], ["O", 0.1283, 0.5451, 0.6902], ["O", 0.7554, 0.7516, 0.7207], ["O", 0.7541, 0.1215, 0.8984], ["Ti", 0.6075, 0.7943, 0.6989], ["O", 0.73, 0.6298, 0.897], ["Ti", 0.2659, 0.1211, 0.6805], ["O", 0.498, 0.802, 0.6012], ["O", 0.3113, 0.0035, 0.5923], ["Ti", 0.9551, 0.953, 0.8398], ["O", 0.7461, 0.2288, 0.8183], ["Ge", 0.4593, 0.9459, 0.5801], ["O", 0.4348, 0.8919, 0.5297], ["O", 0.8843, 0.0171, 0.7924], ["O", 0.2751, 0.2566, 0.8081], ["Ti", 0.1846, 0.2848, 0.7552], ["Ge", 0.8662, 0.3789, 0.4907], ["Ge", 0.1684, 0.4155, 0.6589], ["O", 0.5331, 0.5528, 0.6066], ["Ti", 0.6617, 0.4662, 0.5712], ["Ti", 0.676, 0.5894, 0.4852], ["O", 0.3853, 0.1773, 0.651], ["O", 0.4577, 0.6514, 0.7758], ["N", 0.2144, 0.7259, 0.882], ["O", 0.2656, 0.7822, 0.4625], ["O", 0.5461, 0.8747, 0.7446], ["O", 0.4264, 0.8847, 0.9835], ["O", 0.2989, 0.9574, 0.6891], ["O", 0.1792, 0.4451, 0.765], ["Ti", 0.4591, 0.505, 0.6623], ["O", 0.3893, 0.3738, 0.9812], ["N", 0.9805, 0.3166, 0.5254], ["O", 0.0042, 0.0705, 0.462], ["O", 0.7681, 0.6466, 0.8014], ["O", 0.3077, 0.0772, 0.9447], ["O", 0.9191, 0.3102, 0.8792], ["O", 0.6691, 0.8424, 0.8527], ["Ti", 0.541, 0.2336, 0.6243], ["Ti", 0.6117, 0.2324, 0.7863], ["Ti", 0.0986, 0.1559, 0.4987], ["Ti", 0.34, 0.0895, 0.7976], ["O", 0.4474, 0.9676, 0.4495], ["O", 0.12, 0.8415, 0.5646], ["O", 0.2272, 0.7231, 0.6324], ["O", 0.0399, 0.1988, 0.9581], ["Ge", 0.4481, 0.8093, 0.7797], ["N", 0.4812, 0.7165, 0.9052], ["O", 0.5941, 0.6233, 0.538], ["Ge", 0.6933, 0.0208, 0.6266], ["Ti", 0.5162, 0.5048, 0.7561], ["O", 0.4122, 0.464, 0.7164], ["N", 0.5584, 0.5355, 0.4546], ["Ti", 0.1491, 0.9939, 0.5872], ["N", 0.5157, 0.0028, 0.8993], ["N", 0.2931, 0.503, 0.8559], ["O", 0.8553, 0.9954, 0.6189], ["O", 0.6495, 0.9069, 0.6618], ["Ti", 0.1323, 0.6038, 0.7539], ["O", 0.9148, 0.8035, 0.8601], ["O", 0.4305, 0.8247, 0.8339], ["O", 0.8731, 0.8907, 0.429], ["Ge", 0.3729, 0.0905, 0.8945], ["O", 0.229, 0.0398, 0.4946], ["N", 0.2652, 0.5835, 0.9484], ["Ge", 0.1722, 0.7216, 0.9373], ["Ge", 0.8886, 0.4453, 0.6476], ["O", 0.1866, 0.2566, 0.463], ["O", 0.7353, 0.4461, 0.5184], ["O", 0.2903, 0.145, 0.7408], ["O", 0.5224, 0.6608, 0.6827], ["Ge", 0.7728, 0.2573, 0.8699], ["O", 0.0942, 0.1102, 0.5543], ["O", 0.661, 0.3618, 0.8835], ["Ge", 0.9549, 0.9948, 0.6623], ["N", 0.5708, 0.0598, 0.5915], ["O", 0.9725, 0.8334, 0.6701], ["N", 0.883, 0.0876, 0.7028], ["O", 0.8721, 0.588, 0.6744], ["O", 0.3675, 0.3842, 0.4299], ["O", 0.8815, 0.8718, 0.9917], ["O", 0.0064, 0.0602, 0.8782], ["Ge", 0.2958, 0.3375, 0.8571], ["O", 0.1885, 0.6805, 0.8017], ["O", 0.3094, 0.4576, 0.6381], ["O", 0.6204, 0.1289, 0.4285], ["Ge", 0.9881, 0.4235, 0.5701], ["Ti", 0.1601, 0.682, 0.578], ["Ge", 0.6041, 0.619, 0.9307], ["Ti", 0.8021, 0.6153, 0.7472], ["O", 0.0376, 0.2154, 0.7662], ["O", 0.7927, 0.2602, 0.462], ["O", 0.7215, 0.738, 0.4612], ["N", 0.8697, 0.3673, 0.9818], ["O", 0.3205, 0.6522, 0.5587], ["N", 0.8261, 0.4594, 0.595], ["N", 0.4154, 0.2522, 0.8843], ["Ti", 0.1038, 0.7025, 0.665], ["Ti", 0.3351, 0.9193, 0.4868], ["O", 0.6746, 0.5095, 0.7386], ["N", 0.3078, 0.9061, 0.7774], ["N", 0.5613, 0.2138, 0.9568], ["O", 0.6733, 0.2162, 0.7361], ["O", 0.6134, 0.7144, 0.9754], ["Ti", 0.0331, 0.2086, 0.902], ["Ge", 0.8541, 0.7192, 0.6358], ["O", 0.2061, 0.8696, 0.9555], ["O", 0.5822, 0.3246, 0.5775], ["O", 0.8487, 0.3503, 0.689], ["O", 0.083, 0.9878, 0.7293], ["Ge", 0.5273, 0.8501, 0.8775], ["Ge", 0.9643, 0.0776, 0.7513], ["Ti", 0.5328, 0.3418, 0.9169], ["O", 0.179, 0.2863, 0.6931], ["O", 0.0127, 0.6671, 0.6175], ["Ge", 0.7703, 0.211, 0.6935], ["O", 0.5, 0.1066, 0.7993], ["N", 0.6858, 0.1731, 0.6489], ["O", 0.0941, 0.9095, 0.8156], ["Ge", 0.1333, 0.5864, 0.8485], ["O", 0.5535, 0.372, 0.6575], ["O", 0.6603, 0.4859, 0.9596], ["Ge", 0.6296, 0.0827, 0.9304], ["Ti", 0.7761, 0.7151, 0.8522], ["O", 0.9725, 0.6019, 0.7562], ["O", 0.4805, 0.5011, 0.9158], ["O", 0.1679, 0.2801, 0.8839], ["Ge", 0.3542, 0.6028, 0.8975], ["O", 0.6964, 0.9846, 0.9649], ["Ge", 0.2176, 0.9002, 0.7314], ["O", 0.5253, 0.3724, 0.7915], ["N", 0.2907, 0.0218, 0.8515], ["N", 0.8813, 0.5062, 0.4562], ["Ge", 0.4735, 0.6675, 0.5733], ["N", 0.0378, 0.3909, 0.6253], ["O", 0.1014, 0.0472, 0.643], ["O", 0.0261, 0.7016, 0.9588], ["O", 0.1068, 0.6259, 0.4318]]}, "structure_after_r2scan": {"lattice_angstrom": [[10.88, 0.0, 0.0], [0.0, 10.88, 0.0], [0.0, 0.0, 32.592]], "sites_fractional": [["Si", 0.977, 0.9945, 0.4198], ["Si", 0.2623, 0.2859, 0.4207], ["Si", 0.9903, 0.5343, 0.4212], ["Si", 0.2174, 0.7222, 0.4208], ["Si", 0.5202, 0.0318, 0.412], ["Si", 0.734, 0.2255, 0.4178], ["Si", 0.4829, 0.4775, 0.417], ["Si", 0.7729, 0.7841, 0.4188], ["Si", 0.1118, 0.3868, 0.3794], ["Si", 0.3676, 0.1389, 0.3759], ["Si", 0.1243, 0.8798, 0.3792], ["Si", 0.3696, 0.6247, 0.3777], ["Si", 0.6277, 0.3731, 0.3758], ["Si", 0.8745, 0.1265, 0.3737], ["Si", 0.6251, 0.8788, 0.375], ["Si", 0.8696, 0.6392, 0.3737], ["Si", 0.0022, 0.254, 0.3349], ["Si", 0.2503, 0.0017, 0.3357], ["Si", 0.0032, 0.7563, 0.3343], ["Si", 0.2462, 0.4997, 0.3354], ["Si", 0.501, 0.2523, 0.3337], ["Si", 0.7509, 0.9994, 0.3332], ["Si", 0.4979, 0.7489, 0.3355], ["Si", 0.7502, 0.5019, 0.3347], ["Si", 0.125, 0.125, 0.2921], ["Si", 0.375, 0.375, 0.2921], ["Si", 0.125, 0.625, 0.2921], ["Si", 0.375, 0.875, 0.2921], ["Si", 0.625, 0.125, 0.2921], ["Si", 0.875, 0.375, 0.2921], ["Si", 0.625, 0.625, 0.2921], ["Si", 0.875, 0.875, 0.2921], ["Si", 0.0, 0.0, 0.2504], ["Si", 0.25, 0.25, 0.2504], ["Si", 0.0, 0.5, 0.2504], ["Si", 0.25, 0.75, 0.2504], ["Si", 0.5, 0.0, 0.2504], ["Si", 0.75, 0.25, 0.2504], ["Si", 0.5, 0.5, 0.2504], ["Si", 0.75, 0.75, 0.2504], ["Si", 0.125, 0.375, 0.2086], ["Si", 0.375, 0.125, 0.2086], ["Si", 0.125, 0.875, 0.2086], ["Si", 0.375, 0.625, 0.2086], ["Si", 0.625, 0.375, 0.2086], ["Si", 0.875, 0.125, 0.2086], ["Si", 0.625, 0.875, 0.2086], ["Si", 0.875, 0.625, 0.2086], ["Si", 0.0, 0.25, 0.1669], ["Si", 0.25, 0.0, 0.1669], ["Si", 0.0, 0.75, 0.1669], ["Si", 0.25, 0.5, 0.1669], ["Si", 0.5, 0.25, 0.1669], ["Si", 0.75, 0.0, 0.1669], ["Si", 0.5, 0.75, 0.1669], ["Si", 0.75, 0.5, 0.1669], ["Si", 0.125, 0.125, 0.1252], ["Si", 0.375, 0.375, 0.1252], ["Si", 0.125, 0.625, 0.1252], ["Si", 0.375, 0.875, 0.1252], ["Si", 0.625, 0.125, 0.1252], ["Si", 0.875, 0.375, 0.1252], ["Si", 0.625, 0.625, 0.1252], ["Si", 0.875, 0.875, 0.1252], ["Si", 0.0055, 0.9992, 0.0819], ["Si", 0.2464, 0.2493, 0.0801], ["Si", 0.0024, 0.4987, 0.0807], ["Si", 0.2596, 0.7423, 0.0827], ["Si", 0.4959, 0.0053, 0.0845], ["Si", 0.7551, 0.2414, 0.084], ["Si", 0.5046, 0.498, 0.0844], ["Si", 0.7559, 0.7403, 0.0857], ["Si", 0.1333, 0.3832, 0.0355], ["Si", 0.3617, 0.1078, 0.0378], ["Si", 0.1101, 0.8414, 0.044], ["Si", 0.392, 0.6265, 0.0405], ["Si", 0.6194, 0.3592, 0.0455], ["Si", 0.8839, 0.1262, 0.0396], ["Si", 0.6352, 0.8797, 0.0518], ["Si", 0.8561, 0.6054, 0.0395], ["Si", 0.984, 0.2726, 0.9971], ["Si", 0.315, 0.9675, 0.9812], ["Si", 0.9612, 0.7497, 0.0014], ["Si", 0.293, 0.4918, 0.9949], ["Si", 0.478, 0.2582, 0.0023], ["Si", 0.7743, 0.9682, 0.0069], ["Si", 0.5173, 0.7749, 0.0061], ["Si", 0.7539, 0.4498, 0.9985], ["O", 0.1017, 0.5373, 0.5522], ["Ti", 0.247, 0.855, 0.8369], ["O", 0.194, 0.7378, 0.7202], ["O", 0.1455, 0.5358, 0.6894], ["O", 0.7767, 0.7381, 0.7257], ["O", 0.7558, 0.1285, 0.9031], ["Ti", 0.6317, 0.7749, 0.701], ["O", 0.7379, 0.6296, 0.9014], ["Ti", 0.2765, 0.111, 0.6792], ["O", 0.5196, 0.785, 0.6], ["O", 0.3297, 0.989, 0.5916], ["Ti", 0.9615, 0.9553, 0.84], ["O", 0.7538, 0.2217, 0.8214], ["Ge", 0.4771, 0.9289, 0.5793], ["O", 0.4509, 0.879, 0.5287], ["O", 0.8939, 0.0125, 0.7913], ["O", 0.2903, 0.2545, 0.8075], ["Ti", 0.199, 0.2788, 0.7542], ["Ge", 0.88, 0.3662, 0.4899], ["Ge", 0.1863, 0.4067, 0.6581], ["O", 0.5535, 0.5344, 0.6063], ["Ti", 0.679, 0.4446, 0.5702], ["Ti", 0.6958, 0.5748, 0.4839], ["O", 0.3967, 0.1659, 0.65], ["O", 0.4605, 0.6371, 0.7774], ["N", 0.2232, 0.7378, 0.8882], ["O", 0.2728, 0.7752, 0.463], ["O", 0.5594, 0.8535, 0.7455], ["O", 0.4368, 0.8804, 0.9811], ["O", 0.3135, 0.9494, 0.6895], ["O", 0.1998, 0.4411, 0.7651], ["Ti", 0.482, 0.4863, 0.662], ["O", 0.3865, 0.372, 0.9834], ["N", 0.9967, 0.3042, 0.5239], ["O", 0.0143, 0.0639, 0.4623], ["O", 0.7856, 0.6405, 0.8081], ["O", 0.2976, 0.0526, 0.9407], ["O", 0.9137, 0.3203, 0.8832], ["O", 0.6759, 0.8397, 0.855], ["Ti", 0.5563, 0.2129, 0.6241], ["Ti", 0.6268, 0.2242, 0.786], ["Ti", 0.1099, 0.1475, 0.4995], ["Ti", 0.353, 0.0859, 0.7967], ["O", 0.4535, 0.9644, 0.4494], ["O", 0.141, 0.8289, 0.5634], ["O", 0.2515, 0.7132, 0.6311], ["O", 0.0472, 0.205, 0.9574], ["Ge", 0.4565, 0.796, 0.7808], ["N", 0.4881, 0.7148, 0.9078], ["O", 0.6166, 0.6039, 0.538], ["Ge", 0.7126, 0.0011, 0.6277], ["Ti", 0.5299, 0.4951, 0.7562], ["O", 0.4319, 0.4455, 0.7161], ["N", 0.574, 0.5249, 0.4543], ["Ti", 0.1676, 0.9818, 0.5861], ["N", 0.5192, 0.0031, 0.8992], ["N", 0.2916, 0.5064, 0.8595], ["O", 0.8748, 0.9833, 0.6189], ["O", 0.6764, 0.8835, 0.6627], ["Ti", 0.1477, 0.5968, 0.7547], ["O", 0.9223, 0.8112, 0.8647], ["O", 0.4378, 0.8158, 0.8352], ["O", 0.8755, 0.8888, 0.4295], ["Ge", 0.3748, 0.0876, 0.8935], ["O", 0.2403, 0.0288, 0.4969], ["N", 0.2664, 0.5867, 0.952], ["Ge", 0.1763, 0.7268, 0.9436], ["Ge", 0.9057, 0.431, 0.6457], ["O", 0.1988, 0.2459, 0.4633], ["O", 0.7457, 0.4241, 0.5174], ["O", 0.3008, 0.137, 0.741], ["O", 0.5502, 0.6376, 0.6855], ["Ge", 0.7708, 0.2604, 0.8726], ["O", 0.1083, 0.1014, 0.5553], ["O", 0.6525, 0.3606, 0.8836], ["Ge", 0.9765, 0.984, 0.6617], ["N", 0.5882, 0.0402, 0.5933], ["O", 0.0083, 0.827, 0.6685], ["N", 0.9046, 0.0796, 0.7015], ["O", 0.8855, 0.5781, 0.6683], ["O", 0.3738, 0.3814, 0.4307], ["O", 0.8778, 0.8694, 0.992], ["O", 0.0027, 0.0682, 0.8776], ["Ge", 0.2977, 0.3396, 0.8566], ["O", 0.1916, 0.6787, 0.8039], ["O", 0.3302, 0.4436, 0.6383], ["O", 0.6239, 0.1281, 0.4286], ["Ge", 0.0087, 0.4111, 0.5687], ["Ti", 0.1834, 0.6695, 0.5766], ["Ge", 0.6068, 0.6142, 0.9329], ["Ti", 0.8171, 0.6059, 0.7549], ["O", 0.0529, 0.2087, 0.766], ["O", 0.8084, 0.2504, 0.4597], ["O", 0.7304, 0.729, 0.4619], ["N", 0.8703, 0.3645, 0.9849], ["O", 0.3433, 0.6352, 0.5579], ["N", 0.8457, 0.4452, 0.5924], ["N", 0.409, 0.2525, 0.887], ["Ti", 0.1257, 0.6944, 0.6633], ["Ti", 0.346, 0.9102, 0.4872], ["O", 0.6936, 0.4994, 0.7437], ["N", 0.3206, 0.8985, 0.7779], ["N", 0.5549, 0.2115, 0.9584], ["O", 0.6984, 0.2067, 0.7373], ["O", 0.6196, 0.7073, 0.978], ["Ti", 0.0317, 0.2159, 0.9016], ["Ge", 0.8732, 0.691, 0.6245], ["O", 0.2015, 0.8616, 0.981], ["O", 0.5988, 0.303, 0.5781], ["O", 0.8608, 0.3412, 0.6876], ["O", 0.0972, 0.9756, 0.731], ["Ge", 0.5327, 0.8475, 0.879], ["Ge", 0.9799, 0.07, 0.7508], ["Ti", 0.5286, 0.3415, 0.919], ["O", 0.1942, 0.2779, 0.6929], ["O", 0.0408, 0.6516, 0.6155], ["Ge", 0.7878, 0.1992, 0.6927], ["O", 0.5131, 0.1005, 0.7993], ["N", 0.6987, 0.1521, 0.6505], ["O", 0.1024, 0.9084, 0.8175], ["Ge", 0.1339, 0.5918, 0.8517], ["O", 0.5739, 0.3525, 0.6576], ["O", 0.6582, 0.4774, 0.9606], ["Ge", 0.628, 0.0829, 0.9321], ["Ti", 0.7873, 0.717, 0.8577], ["O", 0.9876, 0.5848, 0.7567], ["O", 0.478, 0.5007, 0.9188], ["O", 0.1619, 0.2827, 0.8787], ["Ge", 0.3554, 0.6065, 0.9007], ["O", 0.6934, 0.9809, 0.9656], ["Ge", 0.2322, 0.8905, 0.7316], ["O", 0.5376, 0.3625, 0.7915], ["N", 0.2971, 0.0203, 0.8497], ["N", 0.8875, 0.5016, 0.4582], ["Ge", 0.4963, 0.6494, 0.5725], ["N", 0.0569, 0.3778, 0.624], ["O", 0.1226, 0.0414, 0.6425], ["O", 0.0234, 0.7031, 0.9586], ["O", 0.1076, 0.6256, 0.4323]]}, "definitions": "The barrier for holes is the channel's valence edge less the insulator's, and that for electrons is the insulator's conduction edge less the channel's. By our own rule, the glass's valence edge passes over one filled level for every 20 anions, which in oxides usually puts it 0.2 to 0.7 eV under the highest, and with nitrogen can put it further. Its conduction edge passes over up to as many empty levels that are spread over fewer than ten atoms.", "notes_on_the_results": {"why_null": "Most of this design's stacks have no gap, so charge can cross their interfaces and pin the line-up. The mean barriers are left null, as are those of each stack with no gap."}, "run_times": ["r²SCAN and HSE06 on the channel's crystal in our DFT code (8 atoms): 26 s on 16 vCPUs (Intel Xeon).", "melt, quench and vibrations of the glass with PET-MAD, 6 runs (113 atoms): 2,530 to 3,246 s each on 4 vCPUs (AMD EPYC).", "r²SCAN relaxation of the glass in our DFT code, 6 runs (113 atoms): 341 to 822 s each on 16 vCPUs (AMD EPYC, Intel Xeon).", "levels of the glass in our DFT code, once with HSE06 and twice with dielectric-dependent PBE0, 6 runs (113 atoms): 403 to 1,390 s each on 16 vCPUs (AMD EPYC, Intel Xeon).", "melt and quench of the insulator on the channel with PET-MAD, 10 runs (227 atoms): 1,005 to 5,344 s each on 16 vCPUs (AMD EPYC).", "r²SCAN relaxation of the stack in our DFT code, 10 runs (227 atoms): 140 to 290 s each on 16 vCPUs (AMD EPYC, Intel Xeon)."]}